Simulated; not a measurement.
{"formula": "CuV2Se2S2", "space_group": "F-43m", "property": "Bader charges", "method": {"name": "r²SCAN, with Bader's analysis of the density", "program": "our DFT code", "known_error": "In our tests on over 100 crystals, our DFT code's and VASP's mean charges of an element differed by 0.01 e in the median, and by about 0.3 e at most, in perchlorates, where our DFT code's match a calculation with all the electrons."}, "notes": ["Sites are numbered by element in the order of the structure's list, and are given only where an element's atoms differ by 0.05 e or more.", "A Bader charge is not an oxidation state: in a salt it's usually smaller, and in an alloy it also counts how the atoms share the space.", "Our own script averages the atoms' charges, and gives any maximum of the density on a bond between two like atoms of a non-metal or metalloid to those atoms.", "Electrons between the atoms, as in an electride, count as an atom's unless the density has a maximum there.", "The remaining notes are on the crystal's structure and ground state.", "Without a U, r²SCAN can turn an insulating sulfide or selenide with moments into a metal, as r²SCAN did GaV₄S₈ in our tests, though most such metals had no gap in HSE06 either.", "r²SCAN can give a metal moments that are too large, or that the real one lacks, and can choose the wrong order."], "values": {"mean_charges_e": {"Cu": 0.54, "V": 1.47, "Se": -0.77, "S": -0.97}, "charges_of_unlike_sites_e": {"Cu1": 0.45, "Cu2": 0.63}, "mean_basin_volumes_Å3": {"Cu": 13.8, "V": 9.8, "Se": 25.2, "S": 22.4}}, "structure": {"cell": {"a": 10.09}, "sites": [["Cu", "4a", 0, 0, 0], ["Cu", "4c", 0.25, 0.25, 0.25], ["V", "16e", 0.6114, 0.6114, 0.6114], ["Se", "16e", 0.8659, 0.8659, 0.8659], ["S", "16e", 0.3782, 0.3782, 0.3782]], "relaxed_in": "r²SCAN", "starting_structure": "a calculated one, made by putting other elements into a structure from the Materials Project or the Crystallography Open Database and relaxing it with the learned potential PET-OMat"}, "ground_state": {"method": "r²SCAN", "program": "our DFT code", "energy_above_hull_meV_per_atom": 19, "magnetic_order": "ferromagnetic"}, "run_times": {"this_property": ["Our DFT code, r²SCAN single point with Bader charges (14 atoms, 7×7×7 k-mesh, spin-polarised): 83 s on 4 vCPUs (AMD EPYC)."]}}